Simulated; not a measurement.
{"formula": "NaMgBi", "space_group": "P4/nmm", "property": "effective masses", "method": {"name": "r²SCAN+rVV10 without spin–orbit coupling or phonons, as the bare bands' conductivity masses, averaged over each edge's carriers at 300 K", "program": "The DFT code and BoltzTraP2 26.3.1", "known_error": "In our tests on two lead chalcogenides, of whose gaps spin–orbit coupling takes much, masses without it were about four times the measured ones or more."}, "notes": ["A carrier's mass is the harmonic mean over directions.", "The distance to the next band is the least at one k-point, among the states within 0.1 eV of the edge.", "Coordinates of k are in the reciprocal axes of the conventional cell.", "The remaining notes are on the crystal's structure and ground state.", "The ground state's two gaps alone don't show whether spin–orbit coupling has inverted the bands.", "Without spin–orbit coupling, the gap in r²SCAN+rVV10 of a compound of Pb, Bi or Po can be far wider than the real one, as it is in PbTe and Bi₂Te₃.", "With spin–orbit coupling a gap in r²SCAN+rVV10 is usually too narrow, unless the bands are inverted, so it needn't be nearer the real one than the gap without."], "caution": "Some of these results are doubtful; see the notes after them.", "values": {"electron_mass_mₑ": 0.076, "electron_masses_by_direction_mₑ": {"in the ab plane": 0.069, "along c": 0.093}, "electron_density_of_states_mass_mₑ": 0.071, "effective_density_of_conduction_states_at_300_K_per_cm3": 4.8e+17, "conduction_bottom_at": "Γ", "distance_to_the_next_conduction_band_eV": 0.38, "hole_mass_mₑ": 0.37, "hole_masses_by_direction_mₑ": {"in the ab plane": 0.27, "along c": 1.4}, "hole_density_of_states_mass_mₑ": 2.2, "effective_density_of_valence_states_at_300_K_per_cm3": 8.3e+19, "valence_top_at": "near k = (0.17, 0, 0)", "distance_to_the_next_valence_band_eV": 0.0}, "structure": {"origin_choice": 2, "cell": {"a": 4.689, "c": 7.76}, "sites": [["Na", "2c", 0.25, 0.25, 0.3534], ["Mg", "2a", 0.75, 0.25, 0], ["Bi", "2c", 0.25, 0.25, 0.7674]], "relaxed_in": "r²SCAN+rVV10", "starting_structure": "a calculated one, made by putting other elements into a structure from the Materials Project or the Crystallography Open Database and relaxing it with the learned potential PET-OMat"}, "ground_state": {"method": "r²SCAN+rVV10", "program": "dft", "energy_above_hull_meV_per_atom": 0, "magnetic_order": "none"}, "notes_on_the_results": {"notes": ["Spin–orbit coupling, which is left out, takes much of HSE06's gap, so the real masses may be far from these, and even several times lighter.", "Spin–orbit coupling may invert these bands, which would make these masses false.", "With spin–orbit coupling the valence top is at Γ, so the holes' masses may differ from these."]}, "run_times": {"this_property": ["r²SCAN+rVV10 single point with band energies, 2 runs (6 atoms, 128 k-points): 4 s (bands at 1 k-point) and 6 s (bands at 40 k-points) on 4 vCPUs (AMD EPYC).", "r²SCAN+rVV10 single point with band energies, 5 runs (6 atoms, 128 k-points): from 5 s (bands at 157 k-points) to 14 s (bands at 320 k-points) on 16 vCPUs, summing to 43 s.", "BoltzTraP2, band interpolation and Boltzmann transport (6 atoms, 5 bands, 663 irreducible k-points): 22 s on 4 vCPUs (Intel Xeon).", "Together these used 14 vCPU-minutes."]}}